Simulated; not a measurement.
{"formula": "MgAl2Si2", "space_group": "P-3m1", "property": "orbital make-up of the electronic states", "method": {"name": "r²SCAN, with Löwdin's projections of the states", "program": "our DFT code", "known_error": "In our tests on 61 crystals, our DFT code and VASP agreed within 0.05 eV on a centre and 1 point on a share nine times in ten, but another choice of orbitals often changes a share by 10 to 60% of itself, and typically moves a centre by 0.1 eV, or by 0.3 for an early metal's d and 0.7 for a metal's p."}, "notes": ["Our DFT code projects the states on free atoms' orbitals, made orthogonal by Löwdin's method, and our own script averages over energy, so counts and shares are approximate.", "A shell's centre is the mean energy of the middle 80% of its filled states, over all its element's atoms, and its marks are the means around their 10% and 90% points. Its count includes its share of the bonds, so a formally empty shell has one too.", "Energies are from the Fermi level, and states are counted down to −17 eV. A shell may have gaps between its marks, so its centre is a mean and needn't be a level. Weight in a distant band can pull a mark far out, and the centre too.", "Densities of states are of both spins, and are converged to about 5%, except beside narrow peaks and in dips. Those at the Fermi level are averaged over about 0.1 eV, so beside a steep edge they take in its tail.", "The rest of the states lies in shells that aren't named, such as most elements' outer s, or in no orbital, as between the atoms. Most metals' empty p shells aren't projected on, so their neighbours' counts and shares take in part of that weight."], "structure": {"cell": {"a": 4.065, "c": 6.668}, "sites": [["Mg", "1a", 0, 0, 0], ["Al", "2d", "1/3", "2/3", 0.3661], ["Si", "2d", "1/3", "2/3", 0.7543]], "relaxed_in": "r²SCAN", "starting_structure": "a calculated one from the Materials Project"}, "values": {"filled_shells": {"Al 3p": {"electrons_per_atom": 2.0, "centre_eV": -5.08, "lower_mark_eV": -9.6, "upper_mark_eV": -1.7}, "Si 3p": {"electrons_per_atom": 3.6, "centre_eV": -3.15, "lower_mark_eV": -6.2, "upper_mark_eV": -1.0}}, "states_at_the_fermi_level_per_eV_per_atom": 0.13, "mean_states_per_eV_per_atom_in_ranges_from_the_fermi_level": {"−1.5 to 0 eV": 0.25, "−0.3 to 0 eV": 0.11, "0 to 0.3 eV": 0.11, "0 to 1.5 eV": 0.28}, "shares_at_the_fermi_level_percent": {"Si 3p": 50, "Al 3p": 16, "the rest": 33}, "states_at_the_fermi_level_per_eV_per_atom_of_its_element": {"Al 3p": 0.052, "Si 3p": 0.16}}, "ground_state": {"method": "r²SCAN", "program": "our DFT code", "energy_above_hull_meV_per_atom": 38, "magnetic_order": "none"}, "notes_on_the_results": {"notes": ["Within 1.5 eV of the Fermi level the density of states, per eV and atom and averaged over about 0.1 eV, is highest (0.59) at the lower end of that range. Within 1.5 eV of the Fermi level it is lowest (0.10) at +0.10 eV."]}, "run_times": {"this_property": ["Our DFT code, r²SCAN single point with density of states (5 atoms, 600 k-points, 3,610-point k-mesh for the density of states): 13 s on 4 vCPUs (AMD EPYC)."]}}